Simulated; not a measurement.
{"molecule": "GeOF", "what": "The cross section and rate for the ionisation of fluorooxogermanium by electrons, with its polarisability, in the gas", "formula": "FGeO", "about": "Each species is calculated as one molecule in vacuum, in its lowest form found. Molecules are chosen to fill series, and some have never been made.", "series": ["The ions of MOF, in the gas", "The ions of Ge(O)X, in the gas", "The ions of GeOFₙ, in the gas"], "method": {"structure": "The lowest form found of the neutral, a doublet, from starts that the learned potential OrbMol-v2 proposed. It was relaxed in ωB97X-D3(BJ), in PySCF.", "cross_section": "The binary-encounter-Bethe (BEB) model of Kim and Rudd (Phys. Rev. A 50, 3954), a formula with no fitted constant, on the binding and kinetic energies of Hartree–Fock orbitals from PySCF 2.15.1. Those are in def2-TZVP. The level with the largest share (94%) of the orbital that ωB97X-D3(BJ)'s ion lacks is moved to ωB97M-V's vertical ionisation energy, as is any that lies above that, and the others keep Hartree–Fock's energies, which are often too deep. The rates depend strongly on those levels, so they're rougher than the peak. It's the total over all the ions that a collision gives, but leaves out excitation followed by autoionisation. Orbitals of like energies are listed together. Atoms beyond Ne have that basis uncontracted, and SBKJC core potentials, after Huo and Kim (Chem. Phys. Lett. 319, 576). Ionisation from those cores is left out.", "on_G₀W₀'s_levels": "The same sum, on ωB97X-D3(BJ)'s orbitals in that basis, with their binding energies from PySCF's G₀W₀ (density-fitted, by analytic continuation), and with no level moved. Each estimates a band of the photoelectron spectrum, without spin–orbit coupling, though beyond about 20 eV a real band often breaks up into satellites. Levels that DFT puts deeper than 40 eV only keep DFT's energies, and are marked so. A level's make-up is Löwdin's, in the free atoms' orbitals. Each spin has levels of its own, which only roughly stand for the ion's multiplets.", "dipole_and_polarisability": "ωB97M-V without its VV10 term, in PySCF, with all electrons in x2c-TZVPPall and diffuse functions. The polarisability is the electronic part alone, from the dipole in small static fields."}, "checks_against_measurements": ["On 13 measured peak cross sections of main-group molecules (etchants, CO2 and halides of Si, Ga, Ge and Sn), BEB on Hartree–Fock's levels is off by a mean of 1.54 Å² (20.6%), and it misses the limits that were set beforehand (20% in values, 50% in their differences, and 85% of those with the right sign). Its mean signed error is -9.8%, and its largest is 3.71 Å². Its differences between related molecules are 38% off, and 10 of the 11 that are clearly not zero have the right sign. On those 13, BEB on G₀W₀'s levels is off by 22.7%, and misses the limits too. On 7 more (alcohols, oxides of nitrogen and C2H2), which are too few to judge, the two are off by 12.5% and 20.6%, or 16.1% and 19.5% with a rough value for SiMe4.", "The rates, and the cross sections away from the peak, aren't checked.", "On 240 measured photoelectron bands up to 20 eV, of 50 small closed-shell molecules with no metal (matched in order), G₀W₀ is off by a mean of 0.24 eV (1.6%) and at most 1.0 eV, which passes the limit of 3% that was set beforehand. On 58 measured first bands of closed shells, many with heavy atoms, G₀W₀ is off by a mean of 0.15 eV (1.3%) and at most 0.5 eV, which passes the limit of 3% that was set beforehand. Radicals' aren't checked.", "On 16 measured polarisabilities (of hydrides, halides, three metallocenes and OsO4), ωB97M-V is off by a mean of 0.31 Å³ (3.6%), which passes the limit of 6% that was set beforehand, as do its trends. It had no case like this one, so this counts as unchecked."], "doubts": ["Some of these results are doubtful; see the notes after them."], "vertical_ionisation_energy_eV": {"ωB97M-V": 11.21, "PBE0-D3(BJ)": 11.15, "r²SCAN-D4": 11.15, "B2GP-PLYP-D3(BJ)": 11.17, "CCSD(T)": 11.27}, "Hartree–Fock_orbitals_[binding_eV,kinetic_eV,electrons]": [[11.1, 29.2, 2, "moved to the ionisation energy"], [14.4, 56.0, 1], [15.8, 61.7, 1], [16.2, 65.1, 1], [16.6, 72.2, 1], [17.4, 78.6, 3], [17.7, 75.3, 1], [18.9, 67.4, 1], [19.9, 59.3, 1], [20.6, 56.8, 1], [33.6, 72.3, 1], [37.7, 79.1, 1], [42.4, 103.2, 2], [561.2, 794.6, 2], [715.0, 1013.4, 2]], "BEB_cross_section_Å²": {"12 eV": 0.0832, "15 eV": 0.415, "20 eV": 1.21, "30 eV": 2.77, "50 eV": 4.24, "70 eV": 4.74, "100 eV": 4.85, "200 eV": 4.16, "500 eV": 2.61, "1000 eV": 1.62}, "its_peak": {"eV": 92, "Å²": 4.86}, "BEB_rate_coefficient_for_Maxwellian_electrons_m³_per_s": {"kT = 2 eV": {"value": 6.1e-17, "with_the_methods'_highest_and_lowest_ionisation_energies": [5.9e-17, 6.3e-17]}, "kT = 3 eV": {"value": 5.9e-16, "with_the_methods'_highest_and_lowest_ionisation_energies": [5.8e-16, 6e-16]}, "kT = 5 eV": {"value": 4.5e-15, "with_the_methods'_highest_and_lowest_ionisation_energies": [4.4e-15, 4.5e-15]}, "kT = 10 eV": {"value": 2.7e-14, "with_the_methods'_highest_and_lowest_ionisation_energies": [2.7e-14, 2.7e-14]}}, "on_G₀W₀'s_levels": {"G₀W₀_levels_[binding_eV,kinetic_eV,electrons,make-up]": [[11.4, 42.2, 1, "38% Ge 4s, 24% O 2p"], [11.6, 47.4, 1, "63% O 2p"], [12.0, 55.3, 1, "85% O 2p"], [12.5, 58.0, 1, "86% O 2p"], [12.7, 64.6, 1, "87% O 2p"], [14.0, 60.5, 1, "46% O 2p, 30% F 2p"], [15.5, 67.7, 1, "49% O 2p, 38% F 2p"], [15.6, 77.6, 4, "88% F 2p"], [18.0, 57.9, 1, "56% F 2p, 26% Ge 4s"], [18.5, 54.2, 1, "48% F 2p, 30% Ge 4s"], [28.4, 73.0, 1, "79% O 2s"], [29.9, 76.3, 1, "81% O 2s"], [36.6, 103.6, 2, "89% F 2s"], [523.7, 793.9, 2, "100% O 1s", "DFT's"], [673.7, 1012.9, 2, "100% F 1s", "DFT's"]], "BEB_cross_section_Å²": {"12 eV": 0.0397, "15 eV": 0.511, "20 eV": 1.67, "30 eV": 3.45, "50 eV": 5.13, "70 eV": 5.67, "100 eV": 5.76, "200 eV": 4.89, "500 eV": 3.04, "1000 eV": 1.89}, "its_peak": {"eV": 89, "Å²": 5.78}, "BEB_rate_coefficient_for_Maxwellian_electrons_m³_per_s": {"kT = 2 eV": 7e-17, "kT = 3 eV": 7.4e-16, "kT = 5 eV": 5.8e-15, "kT = 10 eV": 3.4e-14}, "agreement": "Its first level, at 11.40 eV, is 2% above ωB97M-V's vertical ionisation energy. Its peak is 19% above that on Hartree–Fock's levels, and its rate at kT = 3 eV is 25% above theirs."}, "in_ωB97M-V": {"dipole_moment_D": 2.51, "mean_polarisability_Å³": 5.68}, "atoms_in_ωB97X-D3(BJ)_Å": "Ge 0.000 0.000 0.000; O 0.830 0.343 -1.417; F 0.800 -1.080 1.109", "notes_on_the_results": {"doubts": ["In ωB97M-V, GeOF⁺ at the neutral's structure is a mixture of spins (⟨S²⟩ is 0.73, against 0.00 for a pure singlet), and no energy is corrected for that."]}, "run_times": ["ωB97X-D3(BJ) relaxations of a neutral species, with its vibrations, and its single points in four functionals and with spin–orbit coupling, and its ions at that structure, its Hartree–Fock orbitals and its dipole in small fields, in PySCF (3 atoms): 186 s on 4 vCPUs (AMD EPYC).", "ωB97X-D3(BJ) single points of a neutral and its cation, with the neutral's Hartree–Fock orbitals and G0W0 levels, in PySCF (3 atoms): 23 s on 4 vCPUs (Intel Xeon)."]}